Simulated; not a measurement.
{"formula": "Y2ZrGa9", "space_group": "P4/mmm", "property": "optical response and colour of a metal", "method": {"name": "r²SCAN", "program": "dft", "known_error": "In our tests on 21 metals, its reflectance near 633 nm missed the measured one by 4 percentage points in the median, but by 19 to 28 in copper, TiN and AuAl₂, and in an earlier test by 38 in VN."}, "notes": ["The spectrum is that of independent particles, without local fields or spin–orbit coupling. The free electrons' damping isn't calculated, but taken as 0.1 eV. The transitions between bands are smeared by 0.1 eV, and their lifetimes, which would smooth peaks and dips, are left out.", "A reflectance is a flat surface's at normal incidence, and the colour is that of its mirror reflection in daylight. They and ε are means over polarisations. The film is free-standing and has that mean ε, and the sunlight is AM1.5G. The sphere is far smaller than the wavelength, and a value for a range is a mean over photon energy.", "The lowest plasmon is taken as the first energy at which ε₁ rises through zero with an ε₂ under 2, or under 5 if that zero is sharp. The strongest peak of energy loss can lie far higher. Over 8 eV ε₁ often grazes zero, so the plasmon can be many eV wide, and another zero could have counted. Its energy hasn't been tested against measurement."], "structure": {"cell": {"a": 4.194, "c": 12.553}, "sites": [["Y", "2g", 0, 0, 0.3279], ["Zr", "1a", 0, 0, 0], ["Ga", "1c", 0.5, 0.5, 0], ["Ga", "2e", 0, 0.5, 0.5], ["Ga", "2h", 0.5, 0.5, 0.332], ["Ga", "4i", 0, 0.5, 0.1598]], "relaxed_in": "r²SCAN", "starting_structure": "a calculated one from the Alexandria database"}, "values": {"unscreened_plasma_energy_of_free_electrons_eV": 5.7, "least_unscreened_plasma_energy_over_polarisations_eV": 5.54, "polarisation_of_plasmon_and_onset": "none, as they are those of the mean ε", "lowest_plasmon_eV": 14.55, "interband_onset_eV": null, "reflectance_percent": {"450 nm": 67, "550 nm": 67, "633 nm": 66, "650 nm": 66}, "permittivity_at_633_nm": {"ε1": -8.8, "ε2": 31}, "interband_ε2": {"0.5 eV": 120, "0.75 eV": 42, "1 eV": 24, "1.25 eV": 22, "1.5 eV": 29, "2 eV": 30, "3 eV": 15, "5 eV": 7.5}, "plasmonic_quality_−ε1/ε2_at_633_nm": 0.28, "colour_CIELAB": {"L*": 85, "a*": -1, "b*": 0, "C*": 1}, "sunlight_absorbed_by_an_opaque_piece_percent": 30, "daylight_through_a_10_nm_film_percent": 14, "width_of_hyperbolic_range_eV": 0.0, "absorption_of_a_small_sphere_in_water_um2_per_um3": {"400 to 700 nm": 11, "700 to 1350 nm": 4.2}, "mean_interband_ε2_from_800_to_2500_nm": 38}, "ground_state": {"method": "r²SCAN", "program": "dft", "energy_above_hull_meV_per_atom": 45, "magnetic_order": "none"}, "notes_on_the_results": {"notes": ["The free electrons' plasma energy is 5.70 eV (5.8 across c and 5.5 along c). With the transitions between bands, the lowest plasmon lies at 14.55 eV, where the mean ε₁ rises through zero and ε₂, with the free electrons' part, is 0.16.", "Up to 8 eV, the mean ε₂ of the transitions between bands has a local peak of 34 at 1.8 eV. It is already over 1 at 0.3 eV, the lowest energy that is looked at, so no onset is given. A clear window, in which it stays under 1 just above the plasmon, is looked for only where the plasmon lies under 5 eV.", "The absorption of a small sphere of it in water has no strong, clear peak between 0.5 and 5 eV, but rises to 70 μm² per μm³ by 5 eV. The sphere's plasmon needs ε₁ near −3.5 and a small ε₂."]}, "run_times": {"this_property": ["r²SCAN single point with independent-particle optics (12 atoms, 288 k-points, 158 bands, k·p interpolation between the k-points): 2.2 min on 4 vCPUs (AMD EPYC)."]}}